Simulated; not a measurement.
{"formula": "SnP4O11", "space_group": "Cmce", "property": "effective masses", "method": {"name": "r²SCAN without spin–orbit coupling or phonons, as the bare bands' conductivity masses, averaged over each edge's carriers at 300 K", "program": "The DFT code and BoltzTraP2 26.3.1", "known_error": "We have no test on bands as narrow as its holes', whose masses depend strongly on the functional, and whose real carriers often hop as small polarons, while in our tests the electrons' masses of 12 semiconductors were 8% off HSE06's."}, "notes": ["A carrier's mass is the harmonic mean over directions.", "The distance to the next band is the least at one k-point, among the states within 0.1 eV of the edge.", "Spin–orbit coupling on its heavy atoms can change the masses markedly.", "Coordinates of k are in the reciprocal axes of the conventional cell.", "The remaining notes are on the crystal's structure and ground state.", "The gap in r²SCAN is typically 20 to 30% too narrow, by our tests."], "structure": {"cell": {"a": 13.176, "b": 12.466, "c": 12.106}, "sites": [["Sn", "8f", 0, 0.2175, 0.0155], ["P", "8d", 0.2041, 0, 0], ["P", "8f", 0, 0.0601, 0.2708], ["P", "16g", 0.1642, 0.0837, 0.6718], ["O", "8e", 0.25, 0.3689, 0.25], ["O", "8f", 0, 0.0887, 0.3881], ["O", "8f", 0, 0.139, 0.1794], ["O", "16g", 0.095, 0.0215, 0.7555], ["O", "16g", 0.1159, 0.1703, 0.6101], ["O", "16g", 0.1524, 0.1046, 0.9951], ["O", "16g", 0.2157, 0.0074, 0.3967]], "relaxed_in": "r²SCAN", "starting_structure": "a calculated one from the Materials Project"}, "values": {"electron_mass_mₑ": 0.83, "electron_masses_by_direction_mₑ": {"along a": 0.61, "along c": 0.81, "along b": 1.4}, "electron_density_of_states_mass_mₑ": 0.84, "effective_density_of_conduction_states_at_300_K_per_cm3": 1.9e+19, "conduction_bottom_at": "zone-boundary point k = (1, 0, 0)", "distance_to_the_next_conduction_band_eV": 0.28, "hole_mass_mₑ": 7.0, "hole_masses_by_direction_mₑ": {"along c": 4.6, "along b": 7.8, "along a": 12}, "hole_density_of_states_mass_mₑ": 6.4, "effective_density_of_valence_states_at_300_K_per_cm3": 4.1e+20, "valence_top_at": "zone-boundary point k = (1, 0, 0)", "distance_to_the_next_valence_band_eV": 0.0}, "ground_state": {"method": "r²SCAN", "program": "dft", "energy_above_hull_meV_per_atom": 25, "magnetic_order": "none"}, "notes_on_the_results": {"notes": ["The remaining notes are on the crystal's structure and ground state.", "The crystal's relaxation began in space group P2_1/c with 64 atoms in the primitive cell, and ended within 0.03 Å of the higher symmetry of space group Cmce."]}, "run_times": {"this_property": ["r²SCAN single point with band energies, 6 runs (64 atoms, 12 k-points): from 16 s (bands at 5 k-points) to 3.2 min (bands at 320 k-points) on 16 vCPUs (AMD EPYC), summing to 12 min.", "BoltzTraP2, band interpolation and Boltzmann transport (64 atoms, 8 bands, 424 irreducible k-points): 7 s on 4 vCPUs (Intel Xeon).", "Together these used 3.1 vCPU-hours."]}}